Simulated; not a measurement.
{"formula": "Rb2VIBr5", "space_group": "Imm2", "property": "effective masses", "method": {"name": "r²SCAN+U+rVV10 without spin–orbit coupling or phonons, as the bare bands' conductivity masses, averaged over each edge's carriers at 300 K", "program": "The DFT code and BoltzTraP2 26.3.1", "known_error": "We have no test on magnets, whose masses depend strongly on the functional and the U."}, "notes": ["A carrier's mass is the harmonic mean over directions.", "The distance to the next band is the least at one k-point, among the states within 0.1 eV of the edge.", "A density-of-states mass is that of one band with both spins which would hold as many carriers.", "The moments are held in their order, which a real crystal may have lost at 300 K. Another order, even of nearly the same energy, can halve or double a heavy mass.", "These masses can depend strongly on the U, and with the same U two codes differed by a quarter in one of our tests. Real carriers in such a crystal may hop as small polarons, which are left out.", "Coordinates of k are in the reciprocal axes of the conventional cell.", "The remaining notes are on the crystal's structure and ground state.", "The ground state's two gaps alone don't show whether spin–orbit coupling has inverted the bands.", "In our tests on five chlorides and bromides, the gap in r²SCAN with a U was up to 1.5 eV too narrow.", "With spin–orbit coupling a gap in r²SCAN+U+rVV10 is usually too narrow, unless the bands are inverted, so it needn't be nearer the real one than the gap without.", "r²SCAN+U+rVV10 can choose the wrong magnetic order, or give one to a crystal that really has none.", "A U can give moments to a compound with one d electron that really has none, as it does the metal SrVO₃, and VO₂, whose ions really pair.", "With a U, an order of the d orbitals can distort a crystal far more than it really does."], "caution": "Some of these results are doubtful; see the notes after them.", "values": {"electron_mass_mₑ": 1.7, "electron_masses_by_direction_mₑ": {"along a": 0.87, "along b": 2.3, "along c": 4.3}, "electron_density_of_states_mass_mₑ": 1.1, "effective_density_of_conduction_states_at_300_K_per_cm3": 3e+19, "conduction_bottom_at": "zone-boundary point k = (0, 0, 1)", "distance_to_the_next_conduction_band_of_its_spin_eV": 0.22, "distance_to_the_conduction_bottom_of_the_other_spin_eV": 1.0, "hole_mass_mₑ": 1.2, "hole_masses_by_direction_mₑ": {"along c": 0.69, "along b": 1.7, "along a": 1.9}, "hole_density_of_states_mass_mₑ": 1.5, "effective_density_of_valence_states_at_300_K_per_cm3": 4.7e+19, "valence_top_at": "Γ", "distance_to_the_next_valence_band_of_its_spin_eV": 0.0, "distance_to_the_valence_top_of_the_other_spin_eV": 0.02}, "structure": {"cell": {"a": 7.35, "b": 7.384, "c": 10.728}, "sites": [["Rb", "2a", 0, 0, 0], ["Rb", "2a", 0, 0, 0.4983], ["V", "2b", 0, 0.5, 0.2453], ["I", "2b", 0, 0.5, 0.5014], ["Br", "2b", 0, 0.5, 0.0113], ["Br", "8e", 0.2371, 0.2623, 0.2497]], "relaxed_in": "r²SCAN+U+rVV10 (U = 1 eV on V)", "starting_structure": "a calculated one from the Alexandria database"}, "ground_state": {"method": "r²SCAN+U+rVV10", "program": "dft", "energy_above_hull_meV_per_atom": 69, "magnetic_order": "ferromagnetic", "kind_of_order_is_decided_in_this_method": false}, "notes_on_the_results": {"notes": ["Spin–orbit coupling, which is left out, takes much of r²SCAN+U+rVV10's gap, so the real masses may be far from these, and even several times lighter.", "The gap of these bands, 0.30 eV, is well under HSE06's, 1.13, but HSE06 can overstate the gaps of such compounds, so either may be the nearer.", "The real crystal may be a metal, without these band edges.", "The remaining notes are on the crystal's structure and ground state.", "The crystal's structure is within 0.1 Å of space group I4mm.", "The crystal's relaxation began in space group I4mm with 9 atoms in the primitive cell, and didn't keep that symmetry.", "The magnetic order is undecided, since the lowest states are too close to rank with confidence. The spins lie 7.3 Å or more apart and hardly couple, so they would be paramagnetic at all but the lowest temperatures.", "The gap depends on the order: in r²SCAN+U+rVV10 and on the same k-points, another state, with opposed spins and no net moment, has a gap that is 0.14 eV wider."]}, "run_times": {"this_property": ["r²SCAN+U+rVV10 single point with band energies, 6 runs (9 atoms, 128 k-points, spin-polarised): from 19 s (bands at 40 k-points) to 78 s (bands at 320 k-points) on 16 vCPUs, summing to 4.6 min.", "BoltzTraP2, band interpolation and Boltzmann transport (9 atoms, 10 bands, 519 irreducible k-points): 26 s on 4 vCPUs (AMD EPYC).", "Together these used 76 vCPU-minutes."]}}